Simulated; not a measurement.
{"formula": "Ba3SiO3(PO4)(OH)", "space_group": "C2", "property": "orbital make-up of the electronic states", "method": {"name": "r²SCAN, with Löwdin's projections of the states", "program": "our DFT code", "known_error": "In our tests on 61 crystals, our DFT code and VASP agreed within 0.05 eV on a centre and 1 point on a share nine times in ten, but another choice of orbitals often changes a share by 10 to 60% of itself, and typically moves a centre by 0.1 eV, or by 0.3 for an early metal's d and 0.7 for a metal's p."}, "notes": ["Our DFT code projects the states on free atoms' orbitals, made orthogonal by Löwdin's method, and our own script averages over energy, so counts and shares are approximate.", "A shell's centre is the mean energy of the middle 80% of its filled states, over all its element's atoms, and its marks are the means around their 10% and 90% points. Its count includes its share of the bonds, so a formally empty shell has one too.", "What a shell has below the lowest energy that is counted, as in the 2s bands of N, O and F, is left out, so its count can be short.", "Energies are from the valence-band top, and states are counted down to −12 eV, or −17 for Ba 5p. A shell may have gaps between its marks, so its centre is a mean and needn't be a level. Weight in a distant band can pull a mark far out, and the centre too.", "The shares of the highest filled and the lowest empty state are means over any states that are degenerate with them. Those within 0.3 eV can differ, since a flatter band nearby can outweigh that state.", "The rest of the states lies in shells that aren't named, such as most elements' outer s, or in no orbital, as between the atoms. At the lowest empty state it is so large that the named shells are a poor description. Most metals' empty p shells aren't projected on, so their neighbours' counts and shares take in part of that weight.", "The empty d shell of Ba is projected on for the shares, and not for the counts.", "The d shell of Ba is wide enough to take in part of the neighbours' states, so its weight in the filled states can be too high.", "These states are calculated without spin–orbit coupling, which would split Ba 5p.", "The remaining notes are on the crystal's structure and ground state.", "The gap in r²SCAN is typically 20 to 30% too narrow, by our tests."], "structure": {"cell": {"a": 14.517, "b": 5.706, "c": 9.822, "beta": 102.88}, "sites": [["Ba", "2a", 0, 0, 0], ["Ba", "2b", 0, 0.4902, 0.5], ["Ba", "4c", 0.1898, 0.502, 0.8965], ["Ba", "4c", 0.1954, 0.9849, 0.4019], ["H", "4c", 0.0039, 0.1877, 0.2702], ["Si", "4c", 0.1234, 0.0029, 0.7106], ["P", "4c", 0.1115, 0.4811, 0.2072], ["O", "4c", 0.0021, 0.0384, 0.681], ["O", "4c", 0.0023, 0.4497, 0.1803], ["O", "4c", 0.137, 0.707, 0.1384], ["O", "4c", 0.1427, 0.7657, 0.6328], ["O", "4c", 0.1498, 0.491, 0.3671], ["O", "4c", 0.1514, 0.2629, 0.1468], ["O", "4c", 0.1561, 0.9929, 0.8793], ["O", "4c", 0.1583, 0.236, 0.6432]], "relaxed_in": "r²SCAN", "starting_structure": "a calculated one from the Open Quantum Materials Database"}, "values": {"filled_shells": {"Ba 5p": {"electrons_per_atom": 5.9, "centre_eV": -10.32, "lower_mark_eV": -10.8, "upper_mark_eV": -9.1}, "H 1s": {"electrons_per_atom": 0.4, "centre_eV": -6.6, "lower_mark_eV": -7.2, "upper_mark_eV": -4.2}, "Si 3p": {"electrons_per_atom": 0.9, "centre_eV": -3.29, "lower_mark_eV": -6.6, "upper_mark_eV": -1.4}, "P 3p": {"electrons_per_atom": 1.0, "centre_eV": -4.64, "lower_mark_eV": -5.3, "upper_mark_eV": -3.3}, "O 2p": {"electrons_per_atom": 5.2, "centre_eV": -2.14, "lower_mark_eV": -5.5, "upper_mark_eV": -0.4}}, "shares_within_0.3_eV_of_the_valence_band_top_percent": {"O 2p": 94, "Ba 5d": 3, "the rest": 3}, "shares_within_0.3_eV_of_the_conduction_band_bottom_percent": {"Ba 5d": 75, "O 2p": 3, "Si 3p": 1, "P 3p": 1, "the rest": 18}, "shares_of_the_highest_filled_state_percent": {"O 2p": 97, "Ba 5d": 2, "the rest": 2}, "shares_of_the_lowest_empty_state_percent": {"Ba 5d": 21, "H 1s": 2, "O 2p": 2, "Si 3p": 1, "the rest": 74}}, "ground_state": {"method": "r²SCAN", "program": "our DFT code", "energy_above_hull_meV_per_atom": 3, "magnetic_order": "none"}, "notes_on_the_results": {"notes": ["The highest energy at which Ba 5p holds most of the states is −9.89 eV, and the next band begins 2.60 eV above that."]}, "run_times": {"this_property": ["Our DFT code, r²SCAN single point with density of states, 2 runs (28 atoms, 75 k-points, 726-point k-mesh for the density of states): 2.3 to 3.8 min each on 16 vCPUs.", "Of these, the runs added for the analysis of the shells (methods run: r²SCAN) used 61 vCPU-minutes.", "Of these, the runs added for the analysis of the band edges (methods run: r²SCAN) used 37 vCPU-minutes.", "A calculation may also rest on runs that weren't added for it."]}}